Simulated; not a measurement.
{"material": "amorphous Ta₆₅La₁₇Hf₁₀Bi₈ oxide", "family": "optical oxide films and glasses", "design": {"base": "Ta", "second": "Hf", "second_percent": 10, "third": "La", "third_percent": 17, "fourth": "Bi", "fourth_percent": 8}, "nominal_atomic_percent": {"Bi": 2.5, "Hf": 3.12, "La": 5.31, "O": 68.75, "Ta": 20.31}, "method": "The learned potential PET-MAD-S 1.6 cooled 6 melts of about 99 atoms (starting temperature 4000 to 4400 K) at 87 to 96 K/ps, with its pressure corrected to DFT's, to 45% of their starting temperature, and then to 300 K in a few ps. r²SCAN+rVV10 then relaxed each glass's atoms and volume at 0 K. Springs kept the hot anions from pairing. So fast a quench leaves more disorder than a real glass has, and the composition may really crystallise or unmix. VASP then calculated the cells in r²SCAN+rVV10 at one k-point, without spin. A cell counts as relaxed if no force is over 0.15 eV/Å. A learned potential proposes how the ions follow a strain or a field, and directions in which it slides are pinned. That can leave one cell's modulus a fifth too high. The moduli are Voigt's averages, an upper bound. Neighbours are counted within 1.32 times the cation's usual distance to its three nearest anions, and their means are over the cations. The mean bond length averages each kind of bond's median. The formation energy is from the elements' crystals and molecules, whose runs had their own cutoff and k-meshes, with no correction. The electrons' responses are plain r²SCAN's. The spectrum is of independent electrons on a finer mesh, with the empty bands raised by HSE06's shift. Tauc's line is fitted where α is 30,000 to 200,000 per cm, and no gap is given where it ends well below the cells' lowest transitions. The index is at 633 nm, from ε∞ in a finite field, with that spectrum's dispersion.", "check_against_measurements": {"summary": "Against measurements on dense films and bulk glasses of oxides and oxynitrides, this method's mean error, and its root-mean-square error in a change, were: density 1% low and 5% (45 cases); Young's modulus 18% low and 21% (29 cases); index 1% high and 3% (34 cases); dielectric constant κ 3% low and 37% (76 cases); Tauc gap 13% low and 23% (31 cases, and 1 with no value). Over amorphous materials of all sorts, they were 1% high and 2% for 50 bond lengths, and 1% high and 13% for 53 coordination numbers. No formation energy or thermal conductivity was compared.", "properties": {"density": {"bar": "met", "least_change_taken_as_resolved": "12%"}, "Young's modulus": {"bar": "missed, with an error in a change of 21% (23% among films), against a bar of 11% and 64% for predicting no change", "least_change_taken_as_resolved": "26%"}, "refractive index": {"bar": "missed, with an error in a change of 4.1% among films, against a bar of 3.5% and 19% for predicting no change", "least_change_taken_as_resolved": "7%"}, "dielectric constant κ": {"bar": "missed, with an error in a change of 37% (45% among films), against a bar of 15% and 90% for predicting no change", "least_change_taken_as_resolved": "57%"}, "Tauc gap": {"bar": "missed, with an error in a change of 23%, against a bar of 9% and 39% for predicting no change", "least_change_taken_as_resolved": "26%"}, "mean bond length": {"bar": "missed, with an error in a change of 2.7% among films, against a bar of 2% and 22% for predicting no change", "least_change_taken_as_resolved": "4%"}, "mean coordination number": {"bar": "missed, with an error in a change of 13% (15% among films), against a bar of 10% and 69% for predicting no change", "least_change_taken_as_resolved": "17%"}}}, "density_g_per_cm3": {"mean": 7.782, "standard_error": 0.092, "cells": 6}, "youngs_modulus_gpa": {"mean": 84.338, "standard_error": 5.404, "cells": 6}, "refractive_index": {"mean": 2.111, "standard_error": 0.021, "cells": 4}, "static_dielectric_constant": {"mean": 20.406, "standard_error": 1.062, "cells": 4}, "tauc_gap_ev": {"mean": 4.65, "standard_error": 0.078, "cells": 4}, "mean_coordination": {"mean": 6.027, "standard_error": 0.064, "cells": 6}, "mean_bond_length_angstrom": {"mean": 2.128, "standard_error": 0.006, "cells": 6}, "formation_energy_ev_per_atom": {"mean": -3.133, "standard_error": 0.019, "cells": 6}, "reuss_lower_bound_on_youngs_modulus_gpa": 75.107, "neighbours": {"Bi": {"O": {"number": 5.8, "median_distance_angstrom": 2.346}}, "Hf": {"O": {"number": 6.222, "median_distance_angstrom": 2.09}}, "La": {"O": {"number": 7.781, "median_distance_angstrom": 2.535}}, "O": {"Bi": {"number": 0.213, "median_distance_angstrom": 2.346}, "Hf": {"number": 0.274, "median_distance_angstrom": 2.09}, "La": {"number": 0.609, "median_distance_angstrom": 2.535}, "Ta": {"number": 1.645, "median_distance_angstrom": 1.955}}, "Ta": {"O": {"number": 5.562, "median_distance_angstrom": 1.955}}}, "spectrum": {"note": "Near and below the gap it includes the defect states that so fast a quench leaves.", "photon_energy_ev": [3.7, 4.2, 4.7, 5.2, 5.7, 6.2, 6.7, 7.2, 7.7], "epsilon_2": [0.0, 0.0, 0.067, 0.591, 2.08, 4.054, 5.473, 5.791, 5.469]}, "notes_on_the_results": {"remarks": ["HSE06's highest filled and lowest empty levels at Γ, which may be a defect's, lie 4.41, 4.46, 4.67, 4.74 eV apart in the cells. It puts the six levels on each side of the gap 1.01 eV further apart, on average, than r²SCAN does.", "Tauc's line is fitted to the cells' mean r²SCAN spectrum of independent electrons, raised by that much, where α is 30,000 to 200,000 cm⁻¹. α first reaches 10,000 cm⁻¹ at 4.80 eV and 100,000 cm⁻¹ at 5.40 eV.", "The cells' own indices are 2.155, 2.121, 2.114, 2.052, and those cells' mean density is 7.777 g/cm³."]}, "run_times": ["melt and quench on the learned potential PET-MAD-S 1.6 (with VASP's single points, to correct its pressure), 6 runs (99 to 100 atoms): 9,564 to 16,061 s each on 4 vCPUs (AMD EPYC).", "r²SCAN+rVV10 relaxation in VASP, 6 runs (99 to 100 atoms): 1,614 to 3,533 s each on 16 vCPUs (AMD EPYC, Intel Xeon).", "r²SCAN response to a field in VASP, 4 runs (99 to 100 atoms): 1,504 to 2,769 s each on 16 vCPUs (AMD EPYC, Intel Xeon).", "r²SCAN+rVV10 force constants in VASP, 4 runs (99 to 100 atoms): 811 to 1,257 s each on 16 vCPUs (AMD EPYC, Intel Xeon).", "r²SCAN+rVV10 elastic constants in VASP, 6 runs (99 to 100 atoms): 1,318 to 2,167 s each on 16 vCPUs (AMD EPYC, Intel Xeon).", "HSE06 levels in VASP, 4 runs (99 to 100 atoms): 358 to 602 s each on 16 vCPUs (AMD EPYC, Intel Xeon).", "r²SCAN optical spectrum in VASP, 4 runs (99 to 100 atoms): 906 to 1,251 s each on 16 vCPUs (AMD EPYC)."]}